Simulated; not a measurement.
{"material": "amorphous Al₂Ti₂O₇ on SiGe₃", "family": "amorphous insulators on silicon, germanium and other cubic channels", "design": {"channel": "SiGe3", "host": "Al", "guest": "Ti", "share": 0.5, "nitrogen": 0}, "what": "band alignment of amorphous Al₂Ti₂O₇ and SiGe₃(001), as the mean of 10 stacks", "method": "A stack is periodic, with two abrupt interfaces on SiGe₃(001), and has no native oxide, interlayer, hydrogen or fixed charge. The insulator has just enough extra anions to take the electrons of the faces' cut bonds. The channel is an unstrained, ordered cell of eight atoms, and not a random alloy. The insulator was melted and quenched between the faces by the learned potential PET-MAD, with every mass set to 25 u, under restraints that keep the channel whole, its back bonds free of anions, the anions apart and the film unpolarised. Then r²SCAN relaxed it for up to about eight steps at one k-point, with the channel's inner planes held, and lined up the two sides by the potentials at their atoms. The insulator's edges are medians over 6 cells of the glass alone, which PET-MAD quenched and r²SCAN relaxed. They are from PBE0 with 1/ε∞ of exact exchange, in one snapshot of PET-MAD's zero-point and 300 K vibrations. The channel's edges are HSE06's at r²SCAN's lattice, with the valence edge raised as spin–orbit coupling raises r²SCAN's. The code is our DFT code, but for the channel's lattice and spin–orbit shift and the glass's ε∞, which are VASP's. The optical permittivity is from r²SCAN in VASP.", "check_against_measurements": {"summary": "This method failed its check, against internal photoemission from one group on 12 channels and photoemission from seven groups on silicon. Between channels, a change in the insulator's conduction edge over the channel's valence edge was 0.68 eV off (root mean square), where 0.5 was allowed and predicting no change gives 0.70. A change of insulator was 0.69 eV off for electrons, against 0.64, and 0.87 for holes, against 0.92. Without silica, both were about twice as far off as predicting no change. Against internal photoemission, the conduction edges of insulators other than silica lay 0.5 eV too low on silicon, on average, and 0.5 eV too high on germanium. Barriers for holes were 0.7 eV too high on average, and Al₂O₃'s and HfO₂'s on silicon 0.9 to 2.3 eV too high. Nine of the alloy channels weren't compared, SiGe among them. The channel's gap, which the barrier for electrons subtracts, is unchecked, as are the density, the permittivity and the bonds.", "properties": {}}, "caveats": ["The potential feels no long-range field, and it sets where the ions near the interface end up, and so the interface's dipole. Melting eight pairs again in r²SCAN moved their mean barriers by up to 0.7 eV, and the standard errors leave that out.", "A stack has a gap if r²SCAN gives it over 0.3 eV at its one k-point. The others are averaged in, and the mean is unsound if they are the majority.", "By our own rule, a cell is partly crystallised if its cations' strongest Bragg peak is over half a perfect crystal's. Glassy ones have 0.15 to 0.4 of it, and some lie between.", "The hybrid's gaps of these glasses can miss those of real films by about 2 eV either way. Silica's is 9.9 eV against a measured 8.9 (Afanas'ev and Stesmans, 2000)."], "percent_of_stacks_with_a_gap": 100.0, "channel_gap_ev": 0.817, "values": {"electron_barrier_ev": 1.042, "hole_barrier_ev": 3.712, "insulator_gap_ev": 5.571, "density_g_cm3": 3.139, "optical_permittivity": 3.646}, "standard_errors_of_sampling": {"electron_barrier_ev": 0.119, "hole_barrier_ev": 0.127, "insulator_gap_ev": 0.058, "density_g_cm3": 0.051, "optical_permittivity": 0.073}, "standard_deviation_between_stacks_ev": 0.352, "with_the_glass_edges_from": {"r2scan": {"electron_barrier_ev": 0.026, "hole_barrier_ev": 2.477}, "hse06": {"electron_barrier_ev": 0.564, "hole_barrier_ev": 3.221}, "dielectric_dependent_pbe0_at_rest": {"electron_barrier_ev": 1.044, "hole_barrier_ev": 3.771}}, "partly_crystallised_but_counted_with_the_rest": {"stacks": "0 of 10", "cells_of_the_glass": "0 of 6"}, "definitions": "The barrier for holes is the channel's valence edge less the insulator's, and that for electrons is the insulator's conduction edge less the channel's. By our own rule, the glass's valence edge passes over one filled level for every 20 anions, which in oxides usually puts it 0.2 to 0.7 eV under the highest, and with nitrogen can put it further. Its conduction edge passes over up to as many empty levels that are spread over fewer than ten atoms.", "run_times": ["r²SCAN and HSE06 on the channel's crystal in our DFT code (8 atoms): 227 s on 16 vCPUs (AMD EPYC).", "melt, quench and vibrations of the glass with PET-MAD, 6 runs (110 atoms): 818 to 1,363 s each on 4 vCPUs (Intel Xeon).", "r²SCAN relaxation of the glass in our DFT code, 6 runs (110 atoms): 114 to 442 s each on 16 vCPUs (AMD EPYC, Intel Xeon).", "levels of the glass in our DFT code, once with HSE06 and twice with dielectric-dependent PBE0, 6 runs (110 atoms): 258 to 387 s each on 16 vCPUs (AMD EPYC, Intel Xeon).", "melt and quench of the insulator on the channel with PET-MAD, 10 runs (236 atoms): 584 to 3,032 s each on 16 vCPUs (AMD EPYC, Intel Xeon).", "r²SCAN relaxation of the stack in our DFT code, 10 runs (236 atoms): 158 to 423 s each on 16 vCPUs (AMD EPYC, Intel Xeon)."]}